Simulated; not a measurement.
{"formula": "Ag2ThCl6", "space_group": "Pnnm", "property": "orbital make-up of the electronic states", "method": {"name": "r²SCAN+rVV10, with Löwdin's projections of the states", "program": "our DFT code", "known_error": "In our tests on 61 crystals, our DFT code and VASP agreed within 0.05 eV on a centre and 1 point on a share nine times in ten, but another choice of orbitals often changes a share by 10 to 60% of itself, and typically moves a centre by 0.1 eV, or by 0.3 for an early metal's d and 0.7 for a metal's p."}, "notes": ["Our DFT code projects the states on free atoms' orbitals, made orthogonal by Löwdin's method, and our own script averages over energy, so counts and shares are approximate.", "A shell's centre is the mean energy of the middle 80% of its filled states, over all its element's atoms, and its marks are the means around their 10% and 90% points. Its count includes its share of the bonds, so a formally empty shell has one too.", "Energies are from the valence-band top, and states are counted down to −12 eV, or −17 for Th 6d and Cl 3p. A shell may have gaps between its marks, so its centre is a mean and needn't be a level. Weight in a distant band can pull a mark far out, and the centre too.", "The shares of the highest filled and the lowest empty state are means over any states that are degenerate with them. Those within 0.3 eV can differ, since a flatter band nearby can outweigh that state.", "In reality the 5f states of Th are much changed by spin–orbit coupling and by correlation, which are left out, so their figures are only a rough guide.", "The rest of the states lies in shells that aren't named, such as most elements' outer s, or in no orbital, as between the atoms. At the lowest empty state it is so large that the named shells are a poor description. Most metals' empty p shells aren't projected on, so their neighbours' counts and shares take in part of that weight.", "The d shell of Th is wide enough to take in part of the neighbours' states, so its weight in the filled states can be too high.", "The f shell of Th is empty in the free atom, so its count is mixed in from other states, and its weight in the filled states depends much on the projection.", "r²SCAN puts the empty f levels of Th too low, so their share of the lowest empty states can be too high.", "These states are calculated without spin–orbit coupling, which would split Th 5f and Th 6d.", "The remaining notes are on the crystal's structure and ground state.", "r²SCAN+rVV10 puts Cu's and Ag's filled d levels too high, so such a compound's gap is typically 1 to 2 eV too narrow, and can close."], "values": {"filled_shells": {"Ag 4d": {"electrons_per_atom": 9.9, "centre_eV": -1.82, "lower_mark_eV": -3.5, "upper_mark_eV": -0.4}, "Th 6d": {"electrons_per_atom": 2.0, "centre_eV": null, "lower_mark_eV": null, "upper_mark_eV": -2.0}, "Th 5f": {"electrons_per_atom": 0.6, "centre_eV": -2.2, "lower_mark_eV": -3.5, "upper_mark_eV": -0.6}, "Cl 3p": {"electrons_per_atom": 5.4, "centre_eV": -2.79, "lower_mark_eV": -4.0, "upper_mark_eV": -1.0}}, "shares_within_0.3_eV_of_the_valence_band_top_percent": {"Ag 4d": 52, "Cl 3p": 45, "Th 5f": 1, "Th 6d": 1, "the rest": 1}, "shares_within_0.3_eV_of_the_conduction_band_bottom_percent": {"Th 5f": 91, "Th 6d": 1, "Cl 3p": 1, "the rest": 6}, "shares_of_the_highest_filled_state_percent": {"Ag 4d": 49, "Cl 3p": 49, "Th 5f": 1, "the rest": 1}, "shares_of_the_lowest_empty_state_percent": {"Cl 3p": 5, "Th 6d": 4, "the rest": 91}}, "structure": {"cell": {"a": 6.153, "b": 6.727, "c": 11.591}, "sites": [["Ag", "4e", 0, 0, 0.1683], ["Th", "2c", 0, 0.5, 0], ["Cl", "4g", 0.2551, 0.1733, 0], ["Cl", "8h", 0.2481, 0.1682, 0.3364]], "relaxed_in": "r²SCAN+rVV10", "starting_structure": "a calculated one from the Alexandria database"}, "ground_state": {"method": "r²SCAN+rVV10", "program": "our DFT code", "energy_above_hull_meV_per_atom": 51, "magnetic_order": "none"}, "notes_on_the_results": {"notes": ["Part of Th 6d lies far down, among the s bands, which pull its lower mark down to −15.0 eV, and can pull its centre too, which comes out at −5.25 eV, so neither is given as a value.", "The remaining notes are on the crystal's structure and ground state.", "The crystal's relaxation began in space group P2_1/c with 18 atoms in the primitive cell, and ended within 0.03 Å of the higher symmetry of space group Pnnm."]}, "run_times": {"this_property": ["Our DFT code, r²SCAN+rVV10 single point with density of states (18 atoms, 48 k-points, 405-point k-mesh for the density of states): 80 s on 16 vCPUs (Intel Xeon)."]}}